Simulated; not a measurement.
{"formula": "ZnGa6Al", "space_group": "Amm2", "property": "optical response and colour of a metal", "method": {"name": "r²SCAN", "program": "dft", "known_error": "In our tests on 21 metals, its reflectance near 633 nm missed the measured one by 4 percentage points in the median, but by 19 to 28 in copper, TiN and AuAl₂, and in an earlier test by 38 in VN."}, "notes": ["The spectrum is that of independent particles, without local fields or spin–orbit coupling. The free electrons' damping isn't calculated, but taken as 0.1 eV. The transitions between bands are smeared by 0.1 eV, and their lifetimes, which would smooth peaks and dips, are left out.", "A reflectance is a flat surface's at normal incidence, and the colour is that of its mirror reflection in daylight. They and ε are means over polarisations. The film is free-standing and has that mean ε, and the sunlight is AM1.5G. The sphere is far smaller than the wavelength, and a value for a range is a mean over photon energy.", "The lowest plasmon is taken as the first energy at which ε₁ rises through zero with an ε₂ under 2, or under 5 if that zero is sharp. The strongest peak of energy loss can lie far higher. Over 8 eV ε₁ often grazes zero, so the plasmon can be many eV wide, and another zero could have counted. Its energy hasn't been tested against measurement."], "caution": "The crystal's structure or ground state is in some doubt; see the notes after the results.", "structure": {"cell": {"a": 3.138, "b": 5.602, "c": 15.979}, "sites": [["Zn", "2a", 0, 0, 0], ["Ga", "2b", 0.5, 0, 0.1332], ["Ga", "2b", 0.5, 0, 0.6388], ["Ga", "4d", 0, 0.2469, 0.2529], ["Ga", "4e", 0.5, 0.2534, 0.3898], ["Al", "2a", 0, 0, 0.5017]], "relaxed_in": "r²SCAN", "starting_structure": "a calculated one from the Alexandria database"}, "values": {"unscreened_plasma_energy_of_free_electrons_eV": 9.14, "least_unscreened_plasma_energy_over_polarisations_eV": 8.3, "polarisation_of_plasmon_and_onset": "along a", "lowest_plasmon_eV": 13.77, "interband_onset_eV": null, "reflectance_percent": {"450 nm": 85, "550 nm": 84, "633 nm": 80, "650 nm": 80}, "permittivity_at_633_nm": {"ε1": -34, "ε2": 42}, "interband_ε2": {"0.5 eV": 115, "0.75 eV": 64, "1 eV": 54, "1.25 eV": 55, "1.5 eV": 51, "2 eV": 42, "3 eV": 12, "5 eV": 1.8}, "plasmonic_quality_−ε1/ε2_at_633_nm": 0.79, "colour_CIELAB": {"L*": 93, "a*": -1, "b*": -2, "C*": 2}, "sunlight_absorbed_by_an_opaque_piece_percent": 17, "daylight_through_a_10_nm_film_percent": 7, "width_of_hyperbolic_range_eV": 0.0, "absorption_of_a_small_sphere_in_water_um2_per_um3": {"400 to 700 nm": 4.0, "700 to 1350 nm": 1.8}, "mean_interband_ε2_from_800_to_2500_nm": 63}, "ground_state": {"method": "r²SCAN", "program": "dft", "energy_above_hull_meV_per_atom": 84, "magnetic_order": "none"}, "notes_on_the_results": {"notes": ["The free electrons' plasma energy is 9.14 eV (10.6 along a, 8.3 along b and 8.4 along c). The plasmon is given for light polarised along a, where the crystal conducts best. With the transitions between bands, the lowest plasmon lies at 13.77 eV, where that polarisation's ε₁ rises through zero and ε₂, with the free electrons' part, is 0.14.", "For light polarised along a, the ε₂ of the transitions between bands is already over 1 at 0.3 eV, the lowest energy that is looked at, so no onset is given. A clear window, in which it stays under 1 just above the plasmon, is looked for only where the plasmon lies under 5 eV.", "At 633 nm, by axis, ε is −58 + 25i along a, −25 + 46i along b and −17 + 57i along c. Depending on the polarisation, it reflects 91% along a, 76% along b and 74% along c, a contrast of 17 points.", "The absorption of a small sphere of it in water has no strong, clear peak between 0.5 and 5 eV, but rises to 29 μm² per μm³ by 5 eV. The sphere's plasmon needs ε₁ near −3.5 and a small ε₂.", "The remaining notes are on the crystal's structure and ground state.", "The crystal's relaxation moved far from the starting structure."]}, "run_times": {"this_property": ["r²SCAN single point with independent-particle optics (8 atoms, 400 k-points, 200-point k-mesh for the optics, 92 bands, k·p interpolation between the k-points): 1.8 min on 4 vCPUs (AMD EPYC)."]}}